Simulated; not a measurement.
{"formula": "ZrTi2Te4", "space_group": "C2/m", "property": "relaxed structure and formation energy", "method": {"name": "r²SCAN+rVV10", "program": "dft", "known_error": "On compounds with a large volume per atom in our tests, it missed measured formation enthalpies by 0.06 eV per atom and volumes by 1.7% on average. Its competing phases and elements may have used any of our builds. Put on one zero, their energies agreed within 0.13 meV per atom in nine of ten, but about one magnetic run in fifty ended in another state."}, "notes": ["A learned potential took the relaxation's first steps, and DFT finished it. No distortion of lower symmetry was looked for, except any that an order of spins or orbitals brings, so the crystal may be unstable against one.", "The values with spin–orbit coupling rest on a further run, with no atom moved and the spins started along c. All the others leave it out.", "The hull is built from a list of measured and predicted phases of these elements, in the same method. Most of those were relaxed by a learned potential and then loosely by DFT, which in a few left the potential's cell as it was.", "In our tests the cohesive energies of 22 transition metals missed by 0.4 eV per atom on average, and a compound carries its elements' errors in proportion.", "The states at the Fermi level are averaged over about 0.1 eV.", "A label such as Te1 counts that element's sites, in the structure's order.", "The formation energy is relative to ω-Zr (lower in r²SCAN+rVV10 than its usual form), ω-Ti (lower in r²SCAN+rVV10 than its usual form) and trigonal Te.", "Our list of phases has no other structure of this formula, so none was compared.", "r²SCAN+rVV10 can give a metal moments that are too large, or that the real one lacks, and can choose the wrong order."], "values": {"formation_energy_eV_per_atom": -0.924, "energy_above_hull_meV_per_atom": 21, "cohesive_energy_eV_per_atom": 4.61, "band_gap_eV": 0.0, "states_at_fermi_level_per_eV_per_atom": 0.45, "unenhanced_sommerfeld_coefficient_mJ_per_K2_per_mol_of_atoms": 1.06, "density_g_per_cm3": 6.43, "volume_Å3_per_atom": 25.73, "magnetic_order": "ferromagnetic", "kind_of_order_is_decided_in_this_method": true, "net_moment_μB_per_formula_unit": 1.62, "formation_energy_with_spin_orbit_eV_per_atom": -0.916, "band_gap_with_spin_orbit_eV": 0.0, "states_at_fermi_level_with_spin_orbit_per_eV_per_atom": 0.46, "dimensions_of_bonding": 3, "is_polar": false, "nearest_neighbours_Å": {"Ti–Te": 2.74, "Zr–Te": 2.89}, "neighbours": {"Zr": "6 Te (2 at 2.89 and 4 at 2.93 Å) and 2 Ti at 3.18 Å [ZrTe₆ octahedron, angles 84 to 96°]", "Ti": "6 Te at 2.74 to 3.04 Å, 1 Zr at 3.18 Å and 2 Ti at 3.49 Å [TiTe₆ octahedron, uneven bonds, angles 76 to 101°]", "Te1": "3 Ti (1 at 2.74 and 2 at 2.77 Å) and 1 Zr at 2.89 Å", "Te2": "3 Ti (2 at 2.88 and 1 at 3.04 Å) and 2 Zr at 2.93 Å"}, "shortest_distances_of_other_pairs_Å": {"Zr–Zr": 3.92}, "lowest_mixture_of_other_formulas": [{"formula": "Zr4TiTe8", "space_group": "C2/m", "share_of_atoms": 0.464, "formation_energy_eV_per_atom": -1.052, "structure_is_by_analogy": true}, {"formula": "Ti3Te4", "space_group": "C2/m", "share_of_atoms": 0.375, "formation_energy_eV_per_atom": -0.875, "structure_is_from": "the Materials Project"}, {"formula": "Ti5Te4", "space_group": "I4/m", "share_of_atoms": 0.161, "formation_energy_eV_per_atom": -0.797, "structure_is_from": "the Materials Project"}], "energy_above_that_mixture_meV_per_atom": 21}, "structure": {"cell": {"a": 14.716, "b": 3.922, "c": 7.135, "beta": 119}, "sites": [["Zr", "2a", 0, 0, 0], ["Ti", "4i", 0.2458, 0, 0.2934], ["Te", "4i", 0.1136, 0, 0.4624], ["Te", "4i", 0.3611, 0, 0.0367]], "relaxed_in": "r²SCAN+rVV10", "before_relaxation": {"source": "a calculated one from the Alexandria database", "space_group": "C2/m", "cell": {"a": 14.805, "b": 3.852, "c": 7.173, "beta": 118.96}, "sites": [["Zr", "2a", 0, 0, 0], ["Ti", "4i", 0.2456, 0, 0.2982], ["Te", "4i", 0.1116, 0, 0.4611], ["Te", "4i", 0.3593, 0, 0.0395]]}}, "notes_on_the_results": {"notes": ["Through its 6 Te, Zr shares faces with 2 Ti, edges with 2 Zr, and corners with 12 Ti. Through its 6 Te, Ti shares a face with 1 Zr, edges with 6 Ti, and corners with 6 Zr."]}, "run_times": {"relaxation_and_ground_state": ["The learned potential PET-MAD, first guess at the structure, which DFT may not use (7 atoms): 15 s on 4 vCPUs (AMD EPYC).", "r²SCAN+rVV10 single point, 2 runs (7 atoms): 12 s (48 k-points, spin-polarised) and 13 s (240 k-points, light settings) on 4 vCPUs (AMD EPYC).", "r²SCAN+rVV10 single point, 18 runs (spin-polarised): from 8 s (7 atoms, 240 k-points, light settings) to 97 s (28 atoms, 160 k-points) on 16 vCPUs (AMD EPYC), summing to 6.8 min.", "r²SCAN+rVV10 relaxation, 2 runs (spin-polarised): 21 s (7 atoms, 240 k-points, 6 steps) and 83 s (28 atoms, 56 k-points, 5 steps) on 16 vCPUs (AMD EPYC).", "r²SCAN+rVV10 single point (14 atoms, 180 k-points, spin-polarised, light settings): 35 s on 16 vCPUs (AMD EPYC).", "r²SCAN+rVV10 single point with band energies (7 atoms, 640 k-points, bands at 386 k-points, spin-polarised): 23 s on 16 vCPUs (AMD EPYC).", "r²SCAN+rVV10 single point with density of states (7 atoms, 108 k-points, 864-point k-mesh for the density of states, spin-polarised): 15 s on 16 vCPUs (AMD EPYC).", "r²SCAN+rVV10+SOC single point with density of states (7 atoms, 108 k-points, 864-point k-mesh for the density of states): 53 s on 16 vCPUs (AMD EPYC).", "Together these used 2.9 vCPU-hours."]}}